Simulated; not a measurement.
{"formula": "Ca3LaAu2", "space_group": "Pmc2_1", "property": "Bader charges", "method": {"name": "r²SCAN, with Bader's analysis of the density", "program": "our DFT code", "known_error": "In our tests on over 100 crystals, our DFT code's and VASP's mean charges of an element differed by 0.01 e in the median, and by about 0.3 e at most, in perchlorates, where our DFT code's match a calculation with all the electrons."}, "notes": ["Sites are numbered by element in the order of the structure's list, and are given only where an element's atoms differ by 0.05 e or more.", "A Bader charge is not an oxidation state: in a salt it's usually smaller, and in an alloy it also counts how the atoms share the space.", "Our own script averages the atoms' charges, and gives any maximum of the density on a bond between two like atoms of a non-metal or metalloid to those atoms.", "Electrons between the atoms, as in an electride, count as an atom's unless the density has a maximum there.", "The values leave out spin–orbit coupling."], "values": {"mean_charges_e": {"Ca": 1.26, "La": 1.02, "Au": -2.4}, "charges_of_unlike_sites_e": {"Au1": -2.34, "Au2": -2.46}, "mean_basin_volumes_Å3": {"Ca": 17.4, "La": 32.8, "Au": 48.2}}, "structure": {"cell": {"a": 4.131, "b": 10.87, "c": 8.085}, "sites": [["Ca", "2a", 0, 0.0647, 0], ["Ca", "2a", 0, 0.2867, 0.3144], ["Ca", "2b", 0.5, 0.1929, 0.6588], ["La", "2b", 0.5, 0.4469, 0.9715], ["Au", "2a", 0, 0.4047, 0.686], ["Au", "2b", 0.5, 0.0818, 0.2944]], "relaxed_in": "r²SCAN", "starting_structure": "a calculated one from the Alexandria database"}, "ground_state": {"method": "r²SCAN", "program": "our DFT code", "energy_above_hull_meV_per_atom": 27, "magnetic_order": "none"}, "run_times": {"this_property": ["Our DFT code, r²SCAN single point with Bader charges (12 atoms, 270 k-points): 25 s on 16 vCPUs (AMD EPYC)."]}}